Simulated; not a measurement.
{"formula": "Cs3Al2P3", "space_group": "P2_1/m", "property": "spin–orbit splittings at the band edges", "method": {"name": "r²SCAN with spin–orbit coupling", "program": "dft", "known_error": "In our tests on 11 semiconductors with no atom heavier than tellurium, r²SCAN's split-off energies were typically 5% under the measured ones (in Carrier and Wei, arXiv:cond-mat/0403409), while its gaps are usually too narrow, and its spin splittings have had only one test against measurement (Sakano et al., arXiv:1205.3005)."}, "notes": ["The bands, and so the gap, were made self-consistent with spin–orbit coupling, with no atom moved.", "The crystal has an inversion, which with time reversal keeps every level twofold, so no band's spins are split.", "Coordinates of k are in the reciprocal axes of the conventional cell.", "The remaining notes are on the crystal's structure and ground state.", "The gap in r²SCAN+rVV10 is typically 20 to 30% too narrow, by our tests."], "values": {"r²SCAN_gap_without_the_coupling_eV": 1.56, "r²SCAN_gap_with_the_coupling_eV": 1.56, "valence_top_at": "near k = (0.33, 0, −0.04)", "conduction_bottom_at": "zone-boundary point k = (0.5, 0, 0)", "valence_spin_splitting_meV": 0, "valence_spin_splitting_coefficient_α_eV_Å": 0, "conduction_spin_splitting_meV": 0, "conduction_spin_splitting_coefficient_α_eV_Å": 0}, "structure": {"cell": {"a": 7.932, "b": 5.881, "c": 10.639, "beta": 109.47}, "sites": [["Cs", "2e", 0.0264, 0.25, 0.1463], ["Cs", "2e", 0.3486, 0.25, 0.9395], ["Cs", "2e", 0.9629, 0.25, 0.5954], ["Al", "4f", 0.4903, 0.5, 0.3512], ["P", "2e", 0.3338, 0.25, 0.4652], ["P", "2e", 0.6645, 0.25, 0.2726], ["P", "2e", 0.7025, 0.25, 0.8072]], "relaxed_in": "r²SCAN+rVV10", "starting_structure": "a guess, made by putting other elements into another crystal's structure, and relaxing or resizing it with learned potentials"}, "ground_state": {"method": "r²SCAN+rVV10", "program": "dft", "energy_above_hull_meV_per_atom": 0, "magnetic_order": "none"}, "notes_on_the_results": {"notes": ["Without the coupling, neither edge is a threefold level that lies clear of the other bands, so no split-off energy is given."]}, "run_times": {"this_property": ["r²SCAN single point (16 atoms, 24 k-points): 23 s on 4 vCPUs (Intel Xeon).", "r²SCAN single point (16 atoms, 96 k-points): 9 s on 16 vCPUs (AMD EPYC).", "r²SCAN single point with band energies (16 atoms, 24 k-points, bands at 63 k-points): 11 s on 16 vCPUs (AMD EPYC).", "r²SCAN single point with band energies, 2 runs (16 atoms, 24 k-points): 25 s (bands at 17 k-points) and 32 s (bands at 20 k-points) on 4 vCPUs (Intel Xeon).", "r²SCAN+SOC single point with band energies (16 atoms, 24 k-points, with a search for the band edges over many further k-points): 11 s on 16 vCPUs (AMD EPYC).", "Together these used 14 vCPU-minutes."]}}